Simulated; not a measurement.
{"formula": "Tl2CO3", "space_group": "C2/m", "property": "effective masses", "method": {"name": "r²SCAN+rVV10 without spin–orbit coupling or phonons, as the bare bands' conductivity masses, averaged over each edge's carriers at 300 K", "program": "The DFT code and BoltzTraP2 26.3.1", "known_error": "In our tests against HSE06 with spin–orbit coupling, r²SCAN's mean masses were 8% off for the electrons of 12 semiconductors and 13% off for the holes of nine, which were mostly too light."}, "notes": ["The layers lie in the bc plane.", "A carrier's mass is the harmonic mean over directions.", "The distance to the next band is the least at one k-point, among the states within 0.1 eV of the edge.", "Spin–orbit coupling on its heavy atoms can change the masses markedly.", "Coordinates of k are in the reciprocal axes of the conventional cell.", "The remaining notes are on the crystal's structure and ground state.", "The gap in r²SCAN+rVV10 is typically 20 to 30% too narrow, by our tests.", "With spin–orbit coupling a gap in r²SCAN+rVV10 is usually too narrow, so it needn't be nearer the real one than the gap without."], "values": {"electron_mass_mₑ": 0.59, "electron_masses_by_direction_mₑ": {"at 4° from the normal to the bc plane": 1.2, "across that direction": 0.47}, "electron_mass_within_layers_mₑ": 0.47, "electron_density_of_states_mass_mₑ": 0.98, "effective_density_of_conduction_states_at_300_K_per_cm3": 2.4e+19, "conduction_bottom_at": "near k = (1, 0.22, 0)", "distance_to_the_next_conduction_band_eV": 0.93, "hole_mass_mₑ": 1.3, "hole_masses_by_direction_mₑ": {"at 7° from c": 0.99, "along b": 1.0, "at 7° from the normal to the bc plane": 2.9}, "hole_mass_within_layers_mₑ": 1.0, "hole_density_of_states_mass_mₑ": 3.4, "effective_density_of_valence_states_at_300_K_per_cm3": 1.5e+20, "valence_top_at": "near k = (0.55, 0.37, −0.54)", "distance_to_the_next_valence_band_eV": 0.09}, "structure": {"cell": {"a": 12.233, "b": 5.34, "c": 7.462, "beta": 122.83}, "sites": [["Tl", "4i", 0.0825, 0, 0.3056], ["Tl", "4i", 0.3652, 0, 0.2401], ["C", "4i", 0.3386, 0, 0.8064], ["O", "4i", 0.3333, 0, 0.6302], ["O", "8j", 0.1582, 0.2906, 0.103]], "relaxed_in": "r²SCAN+rVV10", "starting_structure": "a calculated one from the Materials Project"}, "ground_state": {"method": "r²SCAN+rVV10", "program": "dft", "energy_above_hull_meV_per_atom": 0, "magnetic_order": "none"}, "run_times": {"this_property": ["r²SCAN+rVV10 single point with band energies, 5 runs (12 atoms, 45 k-points): from 6 s (bands at 78 k-points) to 10 s (bands at 320 k-points) on 16 vCPUs (AMD EPYC), summing to 43 s.", "r²SCAN+rVV10 single point with band energies (12 atoms, 45 k-points, bands at 2 k-points): 7 s on 4 vCPUs (AMD EPYC).", "BoltzTraP2, band interpolation and Boltzmann transport (12 atoms, 5 bands, 577 irreducible k-points): 6 s on 4 vCPUs (AMD EPYC).", "Together these used 12 vCPU-minutes."]}}